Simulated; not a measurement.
{"fragment": "chd", "formula": "C6H8", "abbreviations": {"chd": "1,3-cyclohexadiene, C6H8"}, "face": "Ru(10-11)", "about": "Part of a network of reactions for the thermal atomic layer deposition of Ru on itself. The slab was cut from the crystal at rev-vdW-DF2's lattice (a = 2.711, c = 4.276 Å), and is 6.5 Å thick, with its lowest 50% of atoms held. In rev-vdW-DF2 its surface energy is 10% above that of the lowest face that was tried, (0001). In rev-vdW-DF2's tests of this slab with Cl, CO and an adatom, a finer k-mesh than the energies' moved an energy of adsorption by up to 0.02 eV (1.0%), a wider cell (where the site was the same) by 0.008 eV (0.4%), and more held layers by 0.09 eV (4.8%), where the percentages are of those energies' mean size.", "method": "Plane-wave PAW DFT. rev-vdW-DF2 made the structures and vibrations, from starts that learned potentials proposed, and r²SCAN+rVV10, optB88-vdW and RPBE are single points on those structures. optB88-vdW is close kin to rev-vdW-DF2, so their agreement shows little, and RPBE has no dispersion, so it binds large fragments too weakly. A star marks what is adsorbed. Each fragment is alone in its cell on a clean face, where a film that grows is crowded and rough. Energies are electronic, with no zero-point energy unless they say so. The slab is Ru56, with its lowest 28 atoms held, in a cell of 0.93 nm² by 25 Å, with a dipole correction. Its k-mesh is 2×2 shifted for structures and 3×3 for energies, which are extrapolated from a Gaussian smearing of 0.2 eV. Each energy had a search for lower electronic states. rev-vdW-DF2's also tested for a magnet, and the other methods have spin only where it found one. Free molecules and solids were relaxed in rev-vdW-DF2 too, in cells and meshes of their own, and each method has one cutoff for them and the slab. Atoms count as bonded within 1.22 times the sum of their covalent radii plus 0.1 Å, and hollows of different stacking aren't told apart. Wavenumbers are with the slab held still, so by the reduced mass the stretch of a bond to one of its atoms is too low, by up to about half where that atom is much the lighter.", "search": "The learned potential PET-MAD relaxed 112 starts, which were made by docking it at random sites. It then tried 96 changes to the lowest. Another learned potential relaxed 144 more starts. DFT relaxed 5 of the proposed structures.", "known_errors": ["Against 9 binding energies of H, O and small molecules on Ru, Rh and Ir, derived from measurements, the mean absolute error was 0.33 eV (29% of the mean size) in rev-vdW-DF2, 0.49 (43%) in r²SCAN+rVV10, 0.33 (29%) in optB88-vdW and 0.29 (25%) in RPBE. In rev-vdW-DF2, all of them were too strong. RPBE's error is mostly that of NH₃ and two alkanes, which it binds too weakly or not at all. In rev-vdW-DF2, 7 differences between them of over 0.2 eV (0.61 on average) were 25% off, and 100% had the right sign. So rev-vdW-DF2 missed our pass mark (0.2 eV and 25%, with differences under 50% off and 85% right in sign). Trends between faces are barely tested. No measured case had a halogen, a precursor or a large ligand, or was on Mo or a compound.", "A random 75 early fragments were searched again, about three times as hard and from another seed. In rev-vdW-DF2 that found a state over 0.1 eV lower (3% of a mean formation energy) in 6 of them, by at most 0.8 eV. The larger ones among them had had about 50 to 65 starts on PET-MAD, where later ones have 112."], "first_starts_that_became_something_else_on_PET-MAD": {"cyclo[CCHCH2CH2CHCH]* + H*": 11, "cyclo[CCH2CH2CHCHCH]* + H*": 5}, "adsorption_energy_eV": {"reaction": "chd(g) → chd*", "rev-vdW-DF2": -2.73, "r²SCAN+rVV10": -3.18, "optB88-vdW": -2.5, "RPBE": -0.89, "range": "2.29 eV, 98% of their mean size (0.68 eV without RPBE)", "signs": "agree"}, "formation_energy_eV": {"reaction": "6 CH4(g) → chd* + 8 H2(g)", "rev-vdW-DF2": 3.82, "r²SCAN+rVV10": 4.22, "optB88-vdW": 4.01, "RPBE": 6.37, "range": "2.55 eV, 55% of their mean size (0.40 eV without RPBE)", "signs": "agree"}, "desorption": {"about": "Whole, by detailed balance with an ideal gas, assuming that every collision sticks with no barrier, on 15 sites a nm². It may react sooner. The adsorbate's atoms vibrate harmonically on a rigid slab, with imaginary modes and those under 50 cm⁻¹ raised to that, which understates the entropy of what is loosely bound.", "°C": [200, 300, 400], "rev-vdW-DF2_zero_point_change_on_adsorbing_eV": -0.07, "free_energy_of_adsorption_at_10_Pa_eV": {"rev-vdW-DF2": [-1.39, -1.1, -0.81], "r²SCAN+rVV10": [-1.84, -1.55, -1.26], "optB88-vdW": [-1.16, -0.87, -0.57], "RPBE": [0.44, 0.74, 1.03]}, "log10_rate_constant_per_s": {"rev-vdW-DF2": [-10.9, -5.8, -2.2], "r²SCAN+rVV10": [-15.7, -9.7, -5.5], "optB88-vdW": [-8.4, -3.7, -0.4], "RPBE": [8.7, 10.4, 11.6], "range": [24.4, 20.1, 17.1], "range_without_RPBE": [7.3, 6.0, 5.1]}}, "in_rev-vdW-DF2": {"bonded": "C to 2 Ru (×2); H to 1 Ru (×2); C to 1 Ru (×2)", "bonds_to_the_slab_Å": {"C1–Ru(s)": [2.26, 2.43], "C3–Ru(s)": [2.23, 2.29], "H4–Ru(s)": [1.99], "C5–Ru(s)": [2.18], "H11–Ru(s)": [1.91], "C13–Ru(s)": [2.16]}, "own_bonds_Å": {"C1–C3": 1.48, "C3–H4": 1.15, "C3–C5": 1.45, "C5–C7": 1.51, "C7–C10": 1.53, "C10–H11": 1.16, "C1–C13": 1.45, "C10–C13": 1.52}, "bader_charge_e": -0.47, "bader_charges_e": {"C1": -0.17, "C3": -0.2, "C5": -0.12, "C7": 0.06, "C10": 0.01, "C13": -0.12}, "work_function_eV": {"clean": 5.2, "with_it": 4.09}, "d_band_centre_of_the_bonded_atoms_when_clean_eV": -1.38, "largest_move_of_a_slab_atom_Å": 0.1, "wavenumbers_cm-1": "98 124 179 214 284 328 374 441 510 516 535 712 772 809 841 842 878 903 948 978 984 1047 1058 1094 1111 1182 1209 1237 1305 1310 1336 1345 1417 1502 2333 2461 2689 2870 2926 2955 3004 3023", "poses_and_their_eV_above_it_on_the_structures_mesh": [["C to 2 Ru (×2); H to 1 Ru (×2); C to 1 Ru (×2)", 0.0], ["C to 2 Ru; C to 1 Ru (×3)", 0.06], ["C to 1 Ru (×4); H to 1 Ru", 0.19], ["C to 2 Ru (×2); H to 1 Ru; C to 1 Ru (×2)", 0.24]], "structure_Å": "C1 0.00 0.00 1.66; H2 -0.90 -0.56 2.03; C3 -0.12 1.47 1.60; H4 -1.13 1.90 1.93; C5 1.03 2.29 1.97; H6 0.78 3.32 2.22; C7 2.05 1.66 2.89; H8 1.61 1.65 3.91; H9 2.96 2.28 2.95; C10 2.42 0.23 2.52; H11 3.39 0.22 1.88; H12 2.84 -0.29 3.40; C13 1.29 -0.61 1.95; H14 1.23 -1.63 2.35; Ru(s) 1.08 -0.69 -0.20; Ru(s) -1.65 -0.70 0.02; Ru(s) 1.07 2.07 -0.20; Ru(s) -1.66 2.05 0.01; Ru(s) 3.34 0.68 0.02"}, "doubts": ["Some of these results are doubtful; see the notes after them."], "notes_on_the_results": {"doubts": ["In DFT 1 of its 5 starts didn't stay whole, and the lowest of those became cyclo[CH2CHCHCHCHCH]* + H*, so this minimum may be a high and short-lived one, whose energy is no guide to how strongly the face binds it."]}, "run_times": ["a search for a fragment's poses with the learned potential PET-MAD (70 atoms): 495 s on 16 vCPUs (AMD EPYC).", "relaxations with a learned potential, and not DFT (70 atoms): 21 s on one shared H100.", "rev-vdW-DF2 relaxation of a slab, 6 runs (56 to 70 atoms): 27 to 258 s each on 16 vCPUs (AMD EPYC, Intel Xeon).", "rev-vdW-DF2 single point on a slab, with a search for lower electronic states, 4 runs (56 to 70 atoms): 19 to 386 s each on 16 vCPUs (AMD EPYC, Intel Xeon).", "r²SCAN+rVV10 single point on a slab, with a search for lower electronic states, 2 runs (56 to 70 atoms): 107 to 347 s each on 16 vCPUs (AMD EPYC, Intel Xeon).", "optB88-vdW single point on a slab, with a search for lower electronic states, 2 runs (56 to 70 atoms): 67 to 68 s each on 16 vCPUs (Intel Xeon).", "RPBE single point on a slab, with a search for lower electronic states, 2 runs (56 to 70 atoms): 29 to 49 s each on 16 vCPUs (AMD EPYC, Intel Xeon).", "rev-vdW-DF2 force constants of an adsorbate by finite differences in the DFT code, 3 runs (70 atoms): 381 to 851 s each on 16 vCPUs (AMD EPYC, Intel Xeon)."]}